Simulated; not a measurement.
{"formula": "SrCaMgCl6", "space_group": "P-31c", "property": "refractive index and optical absorption", "method": {"name": "r²SCAN+rVV10 by independent particles, moved to HSE06's gap, without excitons, local fields, phonons or spin–orbit coupling", "program": "dft", "known_error": "In our tests on 54 crystals with direct gaps over 1.2 eV, it missed the refractive index measured below the gap by 3% on average, while Abbe numbers were about a quarter too high, and absorption near the edge was often only half the measured."}, "notes": ["The onsets rest on HSE06's gap, which is too narrow in such halides, and leave out excitons, which lower a real edge and so take back part of that error. In our tests on five, that gap lay from 1.5 eV under the measured edge of absorption to 0.3 above it.", "The remaining notes are on the crystal's structure and ground state.", "The gap of a halide in r²SCAN+rVV10 is typically 25 to 35% too narrow, by our tests."], "values": {"refractive_index_at_long_wavelengths": 1.67, "electronic_permittivity": 2.8, "refractive_index_at_589_nm": 1.69, "refractive_index_at_589_nm_by_polarisation": {"across c": 1.7, "along c": 1.68}, "birefringence_at_long_wavelengths": 0.015, "birefringence_at_589_nm": 0.016, "abbe_number": 48, "onset_of_direct_absorption_at_1_per_μm_eV": 7.02, "onset_above_band_gap_eV": 0.15, "onset_of_direct_absorption_at_10_per_μm_eV": 7.49, "direct_absorption_at_589_nm_per_μm": 0, "efficiency_of_an_ideal_solar_cell_0.5_μm_thick_by_direct_absorption_percent": 0.0}, "structure": {"cell": {"a": 6.729, "c": 12.299}, "sites": [["Sr", "2b", 0, 0, 0], ["Ca", "2c", "1/3", "2/3", 0.25], ["Mg", "2d", "2/3", "1/3", 0.25], ["Cl", "12i", 0.0237, 0.3675, 0.6324]], "relaxed_in": "r²SCAN+rVV10", "starting_structure": "a calculated one from the Alexandria database"}, "ground_state": {"method": "r²SCAN+rVV10", "program": "dft", "energy_above_hull_meV_per_atom": 30, "magnetic_order": "none"}, "notes_on_the_results": {"notes": ["Every transition is moved up by 0.71 eV, which makes the least direct gap 6.87 eV, as in HSE06. That is also its band gap.", "The transition across r²SCAN+rVV10's least direct gap, at Γ, is allowed: its Kane energy 2|p|²/m is 2.12 eV, as a mean over polarisations (0.00 across c and 6.4 along c).", "Some polarisation reaches 1 per μm at 6.89 eV, and at 7.09 eV all of them do, a spread of 0.20 eV. By axis, it is first reached at 7.09 eV across c and 6.89 eV along c.", "Up to 14 eV, the mean ε₂, smoothed by 0.1 eV, has peaks of 4.6 at 8.9 eV, 4.6 at 9.8 eV and 3.4 at 13.3 eV."]}, "run_times": {"this_property": ["HSE06 single point with band energies (18 atoms, 12 k-points, bands at 3 k-points): 21 s on 16 vCPUs (Intel Xeon).", "r²SCAN+rVV10 single point with independent-particle optics (18 atoms, 48 k-points, 186 bands, k·p interpolation between the k-points): 61 s on 4 vCPUs (AMD EPYC).", "r²SCAN+rVV10 single point with independent-particle optics (18 atoms, 48 k-points, 1 k-point for the optics, 75 empty bands): 55 s on 4 vCPUs (Intel Xeon).", "Together these used 13 vCPU-minutes."]}}